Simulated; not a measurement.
{"formula": "BiPdS", "space_group": "P2_13", "property": "plasma frequency and Fermi velocity", "method": {"name": "r²SCAN", "program": "The DFT code and BoltzTraP2 26.3.1", "known_error": "In our tests on 28 metals, its plasma frequencies missed the measured ones by 13% in the median and were mostly too high, most of all in the magnets Fe and FeSn, at 1.7 and 2.6 times the measured."}, "notes": ["BoltzTraP2 interpolated the bands from 60 irreducible k-points. The sums over the Fermi surface are at 300 K, without spin–orbit coupling. The plasma frequency is Drude's, unscreened. All electrons are taken to have one mean free path λ, which isn't calculated. Correlations that make electrons heavier are left out."], "values": {"plasma_frequency_eV": 2.5, "rms_fermi_velocity_1e5_m_per_s": 3.76, "resistivity_times_mean_free_path_1e-16_ohm_m2": 34.1}, "structure": {"cell": {"a": 6.347}, "sites": [["Bi", "4a", 0.1234, 0.1234, 0.1234], ["Pd", "4a", 0.7679, 0.7679, 0.7679], ["S", "4a", 0.3631, 0.3631, 0.3631]], "relaxed_in": "r²SCAN", "starting_structure": "a calculated one, made by putting other elements into a structure from the Materials Project or the Crystallography Open Database and relaxing it with the learned potential PET-OMat"}, "ground_state": {"method": "r²SCAN", "program": "dft", "energy_above_hull_meV_per_atom": 0, "magnetic_order": "none"}, "notes_on_the_results": {"notes": ["On their own k-mesh, these sums have 0.36 states per eV and atom at the Fermi level."]}, "run_times": {"this_property": ["r²SCAN single point with band energies (12 atoms, 250 k-points, bands at 35 k-points): 29 s on 4 vCPUs (AMD EPYC).", "r²SCAN single point with band energies, 2 runs (12 atoms, 250 k-points): 11 s (bands at 60 k-points) and 36 s (bands at 320 k-points) on 16 vCPUs (AMD EPYC).", "BoltzTraP2, band interpolation and Boltzmann transport, 2 runs (12 atoms, 4 bands): 2 s (35 irreducible k-points) and 2 s (60 irreducible k-points) on 4 vCPUs (Intel Xeon).", "Together these used 15 vCPU-minutes."]}}